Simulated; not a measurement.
{"formula": "Ca2RuF8", "space_group": "C2/m", "property": "Mössbauer parameters", "of": {"nucleus": "99Ru"}, "method": {"name": "r²SCAN", "program": "dft", "known_error": "In our tests its isomer shifts missed 11 measured ones by 0.06 mm/s on average, of a range of 1.9."}, "notes": ["The parameters are for atoms at rest. Velocities are for the γ ray of 89.4 keV. The coupling is eQVzz, for the excited level's tabulated quadrupole moment Q of +231 mb (Stone, IAEA, INDC(NDS)-0833, 2021).", "The hyperfine field rests on the calculated magnetic order, leaves out its orbital and dipolar parts, which can be as large, and isn't given as a value. In our tests on two oxides, with parallel spins, it was 0.9 and 2.9 times the measured one.", "The isomer shift is against Ru metal, from the density at the nucleus by a straight line that is fitted to the measured shifts of 11 sites. Four of those are complex ions, which we calculated in salts of our own choice. We haven't compared this nucleus's calculated couplings with measured ones.", "The gradients are those of the magnetic state, whose order, uneven filling of the orbitals or slight distortion can give a site a gradient or an asymmetry that the structure's symmetry forbids.", "The gradient at Ru depends on how its open d shell is filled, which spin–orbit coupling, left out here, can change. In our tests on four salts of Fe with nearly degenerate d orbitals, the splittings were mostly 1.6 to 3 times too large.", "The remaining notes are on the crystal's structure and ground state.", "r²SCAN can choose the wrong magnetic order, or give one to a crystal that really has none."], "caution": "The crystal's structure or ground state is in some doubt; see the notes after the results.", "structure": {"cell": {"a": 9.609, "b": 7.253, "c": 4.519, "beta": 109.64}, "sites": [["Ca", "4i", 0.3435, 0, 0.6399], ["Ru", "2a", 0, 0, 0], ["F", "4i", 0.1213, 0, 0.7551], ["F", "4i", 0.4095, 0, 0.1909], ["F", "8j", 0.1356, 0.182, 0.2662]], "relaxed_in": "r²SCAN", "starting_structure": "a guess, made by putting other elements into another crystal's structure, and relaxing or resizing it with learned potentials"}, "values": {"sites": {"Ru": {"isomer_shift_mm_per_s": -0.33, "quadrupole_coupling_mm_per_s": 1.21, "Vzz_1e21_V_per_m2": 15.6, "asymmetry": 0.06, "Vzz_axis": "towards a neighbouring F", "contact_hyperfine_field_T": null}}}, "ground_state": {"method": "r²SCAN", "program": "dft", "energy_above_hull_meV_per_atom": 0, "magnetic_order": "antiferromagnetic"}, "notes_on_the_results": {"notes": ["At Ru the calculation gives a contact hyperfine field of size 41.4 T.", "By Löwdin's projections, Ru's d orbitals hold 5.85 electrons, and dxy + dx²−y² − (dxz + dyz)/2 − dz² is +0.69, with z along the axis of Vzz. These counts move charge from anions to cations, so they compare only between sites with like neighbours, and to about 0.03 electron. A positive imbalance makes Vzz more positive, but uneven p orbitals, which aren't counted, often outweigh it.", "The remaining notes are on the crystal's structure and ground state.", "Without a U, the gap in r²SCAN of a compound with moments on an open d shell can be several times too narrow.", "The ground state leaves out spin–orbit coupling, which is strong on Ru, and can change or remove the moments, and with them the order and any gap."]}, "run_times": {"this_property": ["r²SCAN single point with electric field gradients (22 atoms, 128 k-points, spin-polarised): 19 s on 16 vCPUs (AMD EPYC).", "r²SCAN single point (22 atoms, 128 k-points, spin-polarised): 20 s on 16 vCPUs (AMD EPYC).", "Together these used 10 vCPU-minutes."]}}